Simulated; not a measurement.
{"reaction": "LiF → Li + F", "what": "Loss of F from lithium fluoride as a radical, in the gas", "about": "Each species is calculated as one uncharged molecule in vacuum, in its lowest form found, whatever its form in a real solid, liquid or vapour. Molecules are chosen to fill series, and some have never been made.", "series": ["Loss of F from MF as a radical, in the gas", "Loss of X from LiX as a radical, in the gas"], "method": {"program": "The DFT code, in Gaussian basis sets, with all electrons and scalar relativity (X2C).", "structures": "Shapes, conformers and spins were searched with the learned potential OrbMol-v2. The lowest few of each spin were then relaxed in PBE0-D3(BJ), which also gave the harmonic vibrations. That used x2c-TZVPPall on C and H, and the energies' basis on other atoms.", "energies": "Single points on those structures, each with a search for lower electronic states, in x2c-TZVPPall (quadruple zeta from K on) with added diffuse functions, and with no counterpoise correction. Open shells are unrestricted, and so is a singlet where that lowers it. Each species has the spin that is lowest in ωB97M-V, which is the main method. ωB97M(2) is a double hybrid.", "CCSD(T)": "On restricted Hartree–Fock orbitals, in x2c-TZVPPall, plus MP2's change on going to x2c-QZVPPall with added diffuse functions. Hf to Hg instead have cc-pwCVTZ-PP and cc-pwCVQZ-PP, with core potentials. The valence is correlated, with any shells just under it, and the rest is frozen. It isn't extrapolated to a complete basis.", "thermal_terms": "An ideal gas at 1 bar, of rigid rotors with PBE0-D3(BJ)'s unscaled harmonic vibrations. The entropy of modes under about 100 cm⁻¹ is damped by Grimme's formula. Only one conformer counts, so entropies and free energies of floppy molecules are rough. All the methods share these terms, and the spin–orbit shift.", "charges_and_bond_orders": "Intrinsic charges and spin populations come from the DFT code's own form of intrinsic atomic orbitals, and bond orders are Wiberg–Mayer indices in similar orbitals.", "spin_orbit_coupling": "Only degenerate radicals' first-order lowering is counted, from their PBE0 orbitals, or for a free atom from the DFT code's built-in PBE atom."}, "check_against_measurements": "This reaction counts as unchecked, as the check had too few cases like it. On 36 measured main-group bond enthalpies (nearly all to H, halogens or alkyls, and none of them to Ga or In), ωB97M-V is off by a mean of 10 kJ/mol (3.1%), and passes the marks that were set beforehand.", "check_of_the_search": "Of 139 random reactions that were searched again, with 2.5 times the effort and other random starts, 0 of 263 species and 2 of 32 saddles came out over 4 kJ/mol lower. The largest fall in a barrier was 41 kJ/mol (13%). The reaction enthalpies moved by a mean of 0.1 kJ/mol (0.04%). That leaves out 1 whose repeat hadn't ended.", "products_less_reactants": {"enthalpy_at_298_K_kJ_per_mol": {"ωB97M-V": 570.8, "PBE0-D3(BJ)": 544.7, "r²SCAN-D4": 557.5, "ωB97M(2)": 560.5, "CCSD(T)": 568.4}, "agreement": "The 5 values agree on its sign. They span 26 kJ/mol, or 5% of ωB97M-V's.", "its_parts_kJ_per_mol": {"ωB97M-V electronic energy": 574.0, "spin–orbit shift": -1.7, "PBE0-D3(BJ) zero-point energy": -5.4, "heating to 298 K": 3.9}, "PBE0-D3(BJ)_entropy_at_298_K_J_per_mol_K": 97, "ωB97M-V_Gibbs_energy_at_1_bar_kJ_per_mol": {"298 K": 542, "500 K": 522, "700 K": 501}, "D3(BJ)_dispersion's_part_of_PBE0's_value_kJ_per_mol": 0.5}, "the_broken_bond_in_PBE0-D3(BJ)": {"ligand": "F", "distances_Å": {"Li–F": 1.568}, "bond_order": 0.18, "relaxed_force_constant_N_per_m": 246, "ligand's_intrinsic_charge_e": -0.95, "ligand's_Bader_charge_e": -0.92, "electronic_energy_to_part_the_unrelaxed_fragments_kJ_per_mol": 547, "their_relaxation_afterwards_kJ_per_mol": {"the rest": 0, "the ligand": 0}}, "ceilings_on_the_rate": {"method": "A rough ceiling, as no path was searched: the equilibrium constant, times the rate at which the two products would rejoin if every collision of hard spheres 5 Å across did so, and at most kT/h. A barrier to rejoining, a change of spin or the need to line up makes the real rate lower, perhaps by powers of ten. It's the forward rate alone, in the high-pressure limit, so a small molecule at a reactor's pressure can be far slower, and a surface far faster. The rates aren't checked against measurements, and an error of 10 kJ/mol changes one 8-fold at 300 °C. The methods share their entropies, whose error can be tenfold too, and isn't in the spread.", "200 °C": {"log10_of_the_rate_per_s": {"ωB97M-V": -47.7, "PBE0-D3(BJ)": -44.8, "r²SCAN-D4": -46.2, "ωB97M(2)": -46.5, "CCSD(T)": -47.4}, "spread_across_methods_in_powers_of_ten": 2.9, "in_ωB97M-V": {"set_by": "the products' parting", "ΔH_kJ_per_mol": 573, "log10_of_the_prefactor_of_exp(−ΔH/RT)_per_s": 15.6}}, "300 °C": {"log10_of_the_rate_per_s": {"ωB97M-V": -36.7, "PBE0-D3(BJ)": -34.3, "r²SCAN-D4": -35.4, "ωB97M(2)": -35.7, "CCSD(T)": -36.4}, "spread_across_methods_in_powers_of_ten": 2.4, "in_ωB97M-V": {"set_by": "the products' parting", "ΔH_kJ_per_mol": 574, "log10_of_the_prefactor_of_exp(−ΔH/RT)_per_s": 15.6}}, "400 °C": {"log10_of_the_rate_per_s": {"ωB97M-V": -28.9, "PBE0-D3(BJ)": -26.9, "r²SCAN-D4": -27.9, "ωB97M(2)": -28.1, "CCSD(T)": -28.7}, "spread_across_methods_in_powers_of_ten": 2.0, "in_ωB97M-V": {"set_by": "the products' parting", "ΔH_kJ_per_mol": 574, "log10_of_the_prefactor_of_exp(−ΔH/RT)_per_s": 15.6}}}, "species": [{"species": "LiF", "name": "lithium fluoride", "formula": "FLi", "spin": "singlet", "starts_relaxed": {"by the learned potential": 8, "by DFT, until clearly higher": 1}, "in_PBE0-D3(BJ)": {"bonds_to_the_centre": [{"ligand": "F", "count": 1, "distances_Å": {"Li–F": 1.568}, "bond_order": 0.18, "relaxed_force_constant_N_per_m": 246, "ligand's_intrinsic_charge_e": -0.95}], "centre's_charge_e": {"intrinsic": 0.95, "Bader": 0.92}, "dipole_moment_D": 6.25, "highest_filled_level_eV": -7.91, "orbital_gap_eV": 6.85, "zero_point_energy_kJ_per_mol": 5.4, "entropy_at_298_K_J_per_mol_K": 200, "strongest_harmonic_infrared_bands_[cm⁻¹,km/mol]": [[907, 153]], "atoms_Å": "Li 0.000 0.000 0.000; F -0.997 -1.197 -0.176"}}, {"species": "Li", "name": "lithium atom", "formula": "Li", "spin": "doublet", "⟨S²⟩_in_ωB97M-V": 0.75, "in_PBE0-D3(BJ)": {"centre's_intrinsic_spin_population": 1.0, "dipole_moment_D": 0.0, "highest_filled_level_eV": -3.81, "orbital_gap_eV": 3.04, "zero_point_energy_kJ_per_mol": 0.0, "entropy_at_298_K_J_per_mol_K": 139, "atoms_Å": "Li 0.000 0.000 0.000"}}, {"species": "F", "name": "fluorine atom", "formula": "F", "smiles": "[F]", "spin": "doublet", "⟨S²⟩_in_ωB97M-V": 0.752}], "run_times": ["search over shapes, conformers and spins, with the learned potential OrbMol-v2 (2 atoms): 12 s on 4 vCPUs (AMD EPYC).", "PBE0-D3(BJ) relaxations and vibrations, in the DFT code, 3 runs (1 to 2 atoms): 4 to 8 s each on 4 vCPUs (AMD EPYC).", "single points in four functionals, with PBE0's charges and bond orders, in the DFT code, 3 runs (1 to 2 atoms): 3 to 13 s each on 4 vCPUs (AMD EPYC).", "CCSD(T) in a triple-zeta basis, and MP2 in a quadruple-zeta one, in the DFT code, 3 runs (1 to 2 atoms): 3 to 5 s each on 4 vCPUs (AMD EPYC).", "PBE0-D3(BJ) single points of the two unrelaxed fragments, in the DFT code (1 atoms): 5 s on 4 vCPUs (AMD EPYC)."]}